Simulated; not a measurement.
{"step": "CH3NC* → CH2NC* + H*", "face": "CsCl-type RuSi(110)", "about": "Part of a network of reactions for the thermal atomic layer deposition of RuSi on itself. The slab was cut from the crystal at rev-vdW-DF2's lattice (a = 2.931 Å), and is 6.3 Å thick, with its lowest 50% of atoms held and Ru and Si outermost. In rev-vdW-DF2 it had the lowest surface energy of 8 endings of 5 low-index faces that aren't polar, each in its smallest cell, at chemical potentials midway between those of the film's equilibria with its two neighbouring solids. In rev-vdW-DF2's tests of this slab with Cl, CO and an adatom, a finer k-mesh than the energies' moved an energy of adsorption by up to 0.03 eV (1.5%), a wider cell (where the site was the same) by 0.02 eV (1.1%), and more held layers by 0.04 eV (2.2%), where the percentages are of those energies' mean size. The film is taken to be this form of the crystal, though it may grow in another, or be amorphous.", "method": "Plane-wave PAW DFT in our DFT code. rev-vdW-DF2 made the structures and vibrations, from starts that learned potentials proposed, and r²SCAN+rVV10, optB88-vdW and RPBE are single points on those structures. optB88-vdW is close kin to rev-vdW-DF2, so their agreement shows little, and RPBE has no dispersion, so it binds large fragments too weakly. A star marks what is adsorbed. Each fragment is alone in its cell on a clean face, where a film that grows is crowded and rough. Energies are electronic, with no zero-point energy unless they say so. The slab is Ru32Si32, with its lowest 32 atoms held, in a cell of 0.97 nm² by 25 Å, with a dipole correction. Its k-mesh is 2×2 shifted for structures and 3×3 for energies, which are extrapolated from a Gaussian smearing of 0.2 eV. Each energy had a search for lower electronic states. rev-vdW-DF2's also tested for a magnet, and the other methods have spin only where it found one. Wavenumbers are with the slab held still, so by the reduced mass the stretch of a bond to one of its atoms is too low, by up to about half where that atom is much the lighter. Reactants and products are each at their lowest found, and apart, from runs that aren't among those timed here. Atoms count as bonded within 1.22 times the sum of their covalent radii plus 0.1 Å, and hollows of different stacking aren't told apart.", "search": "The learned potential PET-MAD began 18 scans and 40 guesses with the bonds half made, and refined the lowest, which it also tried at 24 other places. Another learned potential climbed from 32 copies of the lowest tops. DFT tried 2 of the lowest paths, and a lower one may exist. Moves between sites and conformers are taken to be faster than the step. One calculator jumped between all these structures, which is the likely cause of any warning on its trajectory's energy.", "known_errors": ["Against 15 barriers of small molecules on Ru, Rh, Ir and NiAl, derived from measurements (three are those of functionals that match molecular beams, one of them RPBE), the mean absolute error was 0.41 eV (46% of the mean size) in rev-vdW-DF2, 0.50 (55%) in r²SCAN+rVV10, 0.35 (39%) in optB88-vdW and 0.16 (18%) in RPBE. On average rev-vdW-DF2 put the 7 from the gas 0.56 eV (77%) too low, the 5 splittings on the surface 0.29 eV (31%) too low and the 3 recombinations 0.28 eV (22%) too high. In rev-vdW-DF2, 29 differences between them of over 0.2 eV (0.87 on average) were 58% off, and 86% had the right sign. So rev-vdW-DF2 missed our pass mark (0.2 eV and 25%, with differences under 50% off and 85% right in sign). RPBE met it. Trends between faces are barely tested. No measured case had a halogen, a precursor or a large ligand, or was on Mo or a silicide.", "A random 162 steps were searched again on PET-MAD alone, about three times as hard and from another seed. In rev-vdW-DF2 its top was over 0.1 eV lower (about 14% of a typical barrier) in 24, and that much higher in 11. Only 10 of the lower ones were converged saddles that lead to the products, and those were at most 0.5 eV lower.", "As a test of the program alone, VASP made r²SCAN+rVV10 single points on the same structures for 1099 steps of smaller fragments without spin. Its barriers differed from our DFT code's by a mean 0.004 eV (0.6% of their mean size), and by at most 0.03."], "outcome": "The top is a saddle that was converged on DFT's forces, with a negative curvature along its mode. DFT relaxations from its two sides gave the structures before and after it. Those could stop at 0.05 eV/Å, so either may be a shelf and no true minimum.", "top_above_the_reactants_eV": {"rev-vdW-DF2": 1.3, "r²SCAN+rVV10": 1.35, "optB88-vdW": 1.42, "RPBE": 1.93, "range": "0.63 eV, 42% of their mean size (0.12 eV without RPBE)"}, "reaction_energy_eV": {"rev-vdW-DF2": 0.76, "r²SCAN+rVV10": 0.79, "optB88-vdW": 0.86, "RPBE": 1.3, "range": "0.54 eV, 58% of their mean size (0.10 eV without RPBE)", "signs": "agree"}, "rates": {"about": "By transition-state theory, at kT/h over the highest in free energy of the top and the two sides, with no tunnelling, diffusion or count of equivalent paths. Where two fragments meet, a constant is per site, and is to be multiplied by both coverages. The adsorbate's atoms vibrate harmonically on a rigid slab, with imaginary modes and those under 50 cm⁻¹ raised to that, which understates the entropy of what is loosely bound.", "°C": [200, 300, 400], "forward": {"rev-vdW-DF2_zero_point_change_to_the_top_eV": -0.17, "rev-vdW-DF2_prefactor_over_the_top_at_300_°C_per_s": "1.8e+10", "log10_rate_constant_per_s": {"rev-vdW-DF2": [-1.8, 0.3, 1.8], "r²SCAN+rVV10": [-2.2, -0.1, 1.4], "optB88-vdW": [-3.0, -0.7, 0.9], "RPBE": [-8.4, -5.2, -2.9], "range": [6.6, 5.5, 4.7], "range_without_RPBE": [1.2, 1.0, 0.9]}}, "backward": {"rev-vdW-DF2_zero_point_change_to_the_top_eV": -0.04, "rev-vdW-DF2_prefactor_over_the_top_at_300_°C_per_s": "1.7e+12", "log10_rate_constant_per_s": {"rev-vdW-DF2": [6.9, 7.8, 8.5], "r²SCAN+rVV10": [6.7, 7.6, 8.3], "optB88-vdW": [6.6, 7.6, 8.3], "RPBE": [5.9, 7.0, 7.8], "range": [1.0, 0.8, 0.7], "range_without_RPBE": [0.3, 0.2, 0.2]}}}, "in_rev-vdW-DF2": {"apart": {"CH3NC*": "C to 1 Ru", "CH2NC*": "C to 2 Ru and 1 Si; N to 1 Ru", "H*": "H to 1 Ru"}, "along_the_path": {"before": {"eV_against_the_top_on_the_structures_mesh": -0.88, "parting_C3–H5_Å": 1.11, "bonded": "C to 2 Ru and 1 Si; N to 1 Ru"}, "top": {"eV_against_the_top_on_the_structures_mesh": 0.0, "parting_C3–H5_Å": 1.69, "bonded": "C to 2 Ru and 1 Si; N to 1 Ru; H to 1 Ru"}, "after": {"eV_against_the_top_on_the_structures_mesh": -0.58, "parting_C3–H5_Å": 4.0, "bonded": "C to 2 Ru and 1 Si; N to 1 Ru; H to 1 Ru"}}, "at_the_top": {"bonds_to_the_slab_Å": {"C1–Si(s)": [1.86], "C1–Ru(s)": [2.04, 2.18], "N2–Ru(s)": [2.2], "H5–Ru(s)": [1.85]}, "own_bonds_Å": {"C1–N2": 1.33, "N2–C3": 1.34, "C3–H4": 1.09, "C3–H6": 1.09}, "bader_charge_e": -1.11, "bader_charges_e": {"C1": -0.42, "N2": -1.19, "C3": 0.49, "H4": 0.07, "H5": -0.13, "H6": 0.08}, "work_function_eV": {"clean": 5.14, "with_it": 4.63}, "d_band_centre_of_the_bonded_atoms_when_clean_eV": -1.33, "largest_move_of_a_slab_atom_Å": 0.37, "wavenumbers_cm-1": "764i 155 225 318 333 456 520 535 655 804 873 1094 1114 1148 1423 1457 3007 3115", "structure_Å": "C1 0.00 0.00 1.04; N2 -0.68 -0.80 1.87; C3 -0.14 -1.78 2.61; H4 -0.81 -2.55 2.99; H5 0.76 -2.64 1.46; H6 0.76 -1.55 3.19; Si(s) 1.18 -0.84 -0.12; Ru(s) -1.76 -0.69 -0.04; Ru(s) -0.13 1.70 -0.08; Ru(s) 1.66 -3.17 -0.06"}}, "run_times": ["a search for a fragment's poses with the learned potential PET-MAD (70 atoms): 389 s on 16 vCPUs (AMD EPYC).", "a search for a step's saddles with the learned potential PET-MAD (70 atoms): 600 s on 16 vCPUs (AMD EPYC).", "rev-vdW-DF2 search for a saddle and its ends in our DFT code, with the learned potential PET-MAD choosing the steps (70 atoms): 450 s on 16 vCPUs (AMD EPYC).", "rev-vdW-DF2 relaxation of a slab in our DFT code (64 atoms): 22 s on 16 vCPUs (AMD EPYC).", "rev-vdW-DF2 single point on a slab in our DFT code, with a search for lower electronic states, 3 runs (64 to 70 atoms): 13 to 198 s each on 16 vCPUs (AMD EPYC).", "r²SCAN+rVV10 single point on a slab in our DFT code, with a search for lower electronic states, 2 runs (64 to 70 atoms): 79 to 93 s each on 16 vCPUs (AMD EPYC).", "optB88-vdW single point on a slab in our DFT code, with a search for lower electronic states, 2 runs (64 to 70 atoms): 22 to 33 s each on 16 vCPUs (AMD EPYC).", "RPBE single point on a slab in our DFT code, with a search for lower electronic states, 2 runs (64 to 70 atoms): 19 to 25 s each on 16 vCPUs (AMD EPYC).", "searches for saddles and their ends with a learned potential, and not DFT (70 atoms): 6 s on one shared H100.", "rev-vdW-DF2 force constants of an adsorbate by finite differences in our DFT code (70 atoms): 985 s on 16 vCPUs (Intel Xeon)."]}